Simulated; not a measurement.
{"film": "Ru", "face": "Ru(0001)", "precursor": "[RuCl2(CO)3]2", "co_reactants": ["Al(CH3)3"], "about": "A calculated cycle of thermal atomic layer deposition (ALD), in growth on one face of the film itself, so it says nothing of nucleation on another material. Its values are calculated, and use a measurement only where they say so. The precursor and the process may never have been tried, and volatility wasn't calculated. * marks an adsorbed species, (g) a gas and (s) a solid. Formulas show which atoms are joined, and no multiple bonds.", "caveat": "In rev-vdW-DF2's tests of this slab with Cl, CO and an adatom, a finer k-mesh than the energies' moved an energy of adsorption by up to 0.01 eV (0.5%), a wider cell (where the site was the same) by 0.01 eV (0.6%), and more held layers by 0.07 eV (3.3%), where the percentages are of those energies' mean size.", "series": ["Thermal ALD on Ru(0001) with Al(CH3)3, in which the metal's precursor changes", "Thermal ALD on Ru(0001) from [RuCl2(CO)3]2, in which the co-reactant changes", "Thermal ALD from [RuCl2(CO)3]2 and Al(CH3)3, in which the film or its face changes"], "conditions": "[RuCl2(CO)3]2 at 10 Pa for 2 s, then Al(CH3)3 at 100 Pa for 10 s, each followed by 5 s in vacuum. Single RuCl2(CO)3 units are in equilibrium with larger molecules, which are taken to land as such units with no barrier. Single Al(CH3)3 units are in equilibrium with larger molecules, which are taken to land as such units with no barrier.", "method": {"slab": "The slab was cut from the crystal at rev-vdW-DF2's lattice (a = 2.711, c = 4.276 Å), and is 6.4 Å thick, with its lowest 50% of atoms held.", "dft": "Plane-wave PAW DFT in our DFT code. Each adsorbed fragment and each step was calculated alone on a slab about 11 to 14 Å wide. Learned potentials proposed poses and paths, and rev-vdW-DF2 gave the structures and the adsorbates' harmonic vibrations. r²SCAN+rVV10, optB88-vdW and RPBE are single points on those. optB88-vdW is close kin to rev-vdW-DF2, so their agreement shows little. RPBE has no dispersion, and can leave a molecule unbound on those structures, which acts as a false barrier to its landing, so its kinetics means little for bulky precursors.", "network": "The steps were listed by rule: the loss of each ligand, the scissions of small fragments, chosen transfers of H and of ligands, and the ways to volatile products. A step outside that list may be faster. A metal complex or silane that any of our cycles doses is taken only in the pose in which it lands, even where a step makes it on the face. Some have a form that is lower by 0.2 to about 2 eV, so such a step can be far too slow. No step here joins C* to C2*, which can matter. The co-reactant by itself runs on all this cycle's steps, which depend on the precursor's ligands, so its own deposit, and whether growth counts as self-limited, can differ greatly between cycles on one face.", "rates": "Harmonic transition-state theory, on the adsorbates' own modes less a saddle's lowest, with those under 50 cm⁻¹ raised to that, and ideal gases with their full entropy. There's no tunnelling, and equivalent paths count once. Diffusion and a molecule's landing in its adsorbed state are assumed to have no barrier. An atom joins or leaves a solid, with no barrier, as a bare adatom. On a flat face a lone one usually lies well above the solid, so the last ligand may leave more easily at a real step or island. A metal atom can also do so with one of the face's O, as at a kink, and in a further run with one halogen. Either can give etching, which may or may not be real. Where DFT's layers of a compound film's own elements, or of Al or Zn, gather into islands, atoms also pass straight between those and the solids, which can speed etching as well as growth, though a step's values are a lone adatom's. Other atoms first have to leave theirs.", "simulation": "Our own mean-field rate equations, with 15 sites a nm² and nothing fitted to measurements, ran from the clean face for up to 100 cycles. Residues can go on building up for thousands, so even a growth that isn't marked as still changing may later fall, or stop. By-products never return, one with a metal, Si or B but no C or H leaves no faster than its vapour pressure in that functional allows (where it isn't also a reactant, and the calculated solids and 100 Pa of O2 can make it up; RPBE's is often many powers of ten above the others', and can give false etching), and the face keeps its structure. In a cycle, residues stay on top and block the face, and a solid that their chemical potentials favour is only noted. The precursor was also run by itself, on the steps that all its cycles on this face share, and once more with its metal's carbides, nitrides, oxides and phosphides free to grow and one atomic layer of the film within reach. Any carbon of its own can also become graphite, with no barrier, in a third such run, and in no other. In those three its own O, and its N except on a nitride, are crowded as its other fragments are. No other solid has a surface of its own, so the model can miss the growth of an oxide that ends a real window. The cycles ended sooner only where they repeated exactly, or were very slow to integrate. Any others are marked as still changing if their deposit varied by over 5% plus 0.005 atoms a nm² in the last 30, unless they swing. A swing's mean can depend on the time steps. Bare foreign adatoms that are under 1e-20 a site name no solid, unless the face also holds islands of them, or bare carbon chains. A gas whose solids weren't calculated is assumed to have another halide's vapour pressure: RuCl3 takes RuI3's. In rev-vdW-DF2 at 300 °C, 37 pairs of one metal's like chlorides, bromides and iodides, of which at least one was under 100 Pa, differed by a mean 0.8 powers of ten (6% of the free energy of vaporisation), and Mo's and Rh's fluorides by up to 4.", "crowding": "A fragment's binding weakens as in DFT's layers of it, or of one with the same two or more atoms other than H, and steeply beyond the densest, which a small cell can make too sharp for a large ligand. Any other, and NH3, is raised by the layer's spreading pressure times its van der Waals footprint, and if it's volatile by at most its binding. Any attraction in DFT's layers is left out, unless single atoms gather into islands. A gas with a calculated vapour pressure counts as volatile above 1e-4 Pa, a sharp switch that can itself start or stop the growth. Only this cycle's own layers lend their curves, so another cycle on this face may crowd the same fragment differently. A molecule that may lie on top of the layer takes almost no room, so one that evaporates slowly can pile up past a layer. A metal complex's saddle is raised as its reactants are, and any other by the mean of its two sides. There are no hydrogen bonds between unlike species, so NH3 and H2O are hindered too much. In 5678 of our rev-vdW-DF2 calculations of a fragment or a saddle in a layer of another, made after this rule was chosen, the mean rise was 0.52 eV, and 0.80 eV by this rule, whose mean error was 0.50 eV (77% of the rises' mean size). 40% of those layers were of O, CO, Cl or F, and 75% on pure metals. A full layer can jam, since a step's products need their whole size in it, which can give a false lack of growth. Growth can be very sensitive to those sizes: making one residue 7% smaller cut one cycle's a hundredfold, and giving fragments that differ only in H their own sizes, in place of one, moved some onsets by over 200 K, in several functionals alike. The model also assumes that H crowds only H, that bare metal atoms crowd only each other, that a co-reactant's own O, N, halogen, Si, B, Al or Zn species crowd only each other (but for O beside a halide or oxide precursor), and that all the rest crowd each other. In DFT's layers those groups do crowd each other. The assumption stands in for a real layer's defects and for reactions on top of it, so the groups' amounts can add up to more than a real face holds. One further run has a single group."}, "checks_against_measurements": ["This model missed our pass mark against published processes (70% of each outcome right, and temperatures within 50 K, better than guessing their median and 75% in order). So did an earlier version, whose cases guided its changes. It ran at its own doses, on flat faces, and is fitted to no case, but wasn't built blind to any. Growth counted, self-limited or not, at any temperature that the paper tried, unless one foreign solid stayed favoured. The figures are rev-vdW-DF2's. Its new cases are too few for a pass. Of 6 processes that grew the metal, it grew it in 3, but all of those are just old cases with one more dose. In 6 that grew an oxide or a nitride, it grew no metal, but nothing else either. For 7 precursors, its temperatures of decomposition were a mean 219 K from the published ones (42% of the absolute temperature; +162 K with its sign), or 120 K (23%; +40 K) if their carbon can become graphite, against 85 K for guessing their median. Many of the published ones are only upper bounds, and one is disputed. On the old cases, which are no test of the changes, it grew the metal in 19 of the 24 that did (RPBE in 4, and rev-vdW-DF2 in 2 if every adsorbate crowds every other), and wrongly in 3 of the 11 that didn't. It was off by 78 K (16%; +58 K) in 18 lowest reported temperatures of growth, against 47 K for guessing, and by 267 K (50%; +255 K) in 8 of decomposition, or 126 K (24%; +37 K) with graphite, against 86 K. Temperatures outside 50 to 650 °C count as those ends, and without graphite 9 of the 15 precursors didn't decompose below 650 °C. Most of the processes that grew the metal burn the ligands of Ru, Rh or Ir, and none confirms the model's growth from a chloride, or of a silicide or an aluminide.", "Against the tabulated enthalpies of 26 whole reactions of 12 precursors (halides, carbonyls and RuO₄), for each molecule of precursor, the mean absolute error was 1.57 eV (47% of the mean size) in rev-vdW-DF2, 1.59 (47%) in r²SCAN+rVV10, 1.94 (57%) in optB88-vdW and 1.76 (52%) in RPBE. Every one was too far uphill in every method, so the methods' spread doesn't show this error. VASP repeated three of them in all but RPBE, and was a further 0.05 to 0.36 eV uphill (2% to 13% of the error). In rev-vdW-DF2, 93 differences between them of over 0.3 eV (5.1 on average) were 15% off, and 95% had the right sign. So rev-vdW-DF2 missed our pass mark (0.5 eV and 15%). For 3 that burn two precursors' ligands, the mean absolute error was 5.53 eV (8.9% of the mean size) in rev-vdW-DF2, 4.46 (7.1%) in r²SCAN+rVV10, 5.67 (9.1%) in optB88-vdW and 4.88 (7.8%) in RPBE. So rev-vdW-DF2 missed our pass mark (the same).", "Against 15 barriers of small molecules on Ru, Rh, Ir and NiAl, derived from measurements (three are those of functionals that match molecular beams, one of them RPBE), the mean absolute error was 0.41 eV (46% of the mean size) in rev-vdW-DF2, 0.50 (55%) in r²SCAN+rVV10, 0.35 (39%) in optB88-vdW and 0.16 (18%) in RPBE. On average rev-vdW-DF2 put the 7 from the gas 0.56 eV (77%) too low, the 5 splittings on the surface 0.29 eV (31%) too low and the 3 recombinations 0.28 eV (22%) too high. In rev-vdW-DF2, 29 differences between them of over 0.2 eV (0.87 on average) were 58% off, and 86% had the right sign. So rev-vdW-DF2 missed our pass mark (0.2 eV and 25%, with differences under 50% off and 85% right in sign). RPBE met it. Trends between faces are barely tested. No measured case had a halogen, a precursor or a large ligand, or was on Mo or a silicide.", "Against 9 binding energies of H, O and small molecules on Ru, Rh and Ir, derived from measurements, the mean absolute error was 0.33 eV (29% of the mean size) in rev-vdW-DF2, 0.49 (43%) in r²SCAN+rVV10, 0.33 (29%) in optB88-vdW and 0.29 (25%) in RPBE. In rev-vdW-DF2, all of them were too strong. RPBE's error is mostly that of NH₃ and two alkanes, which it binds too weakly or not at all. In rev-vdW-DF2, 7 differences between them of over 0.2 eV (0.61 on average) were 25% off, and 100% had the right sign. So rev-vdW-DF2 missed our pass mark (0.2 eV and 25%, with differences under 50% off and 85% right in sign). Trends between faces are barely tested. No measured case had a halogen, a precursor or a large ligand, or was on Mo or a compound."], "this_network": {"fragments": 61, "steps": {"with a saddle": 78, "with no saddle on their lowest proposed path": 13, "with an estimated top": 10, "dropped, since a fragment of theirs falls apart by itself": 1}, "layers": 14}, "how_steps_are_given": "Each functional's list is the reaction energy and the barrier (electronic, in eV), and log10 of the rate constant per second at 200, 300 and 400 °C. All are for the bare face, and count from reactants that lie apart, so crowding changes them. A rate is the constant times each reactant's coverage, and a landing's is for one site at its dose's pressure. The bonds and the prefactor are rev-vdW-DF2's, and the prefactor goes with the electronic barrier at 300 °C. The lists of fastest steps rank only scissions, chosen transfers and desorption, and not additions or most other reverse steps, which may be faster.", "cycle": {"simulation": "rev-vdW-DF2's at 200 °C", "outcome": "self-limited growth, with solid C favoured", "its last cycle's balance for each Ru atom, to two figures, without traces but with side reactions, which an endless supply of gas can make huge": "0.93 RuCl2(CO)3(g) + 0.67 Al(CH3)3(g) → Ru(s) + 0.66 AlCl3(g) + C2H2(g) + 3 CO(g) + 2 H2(g)", "doubt": "For its gases to leave at 200 °C, the model's crowding has to weaken their binding: C2H2's by at least 1.5 eV. On a real face they may stay, or react in another way.", "route": "One closed route along that cycle's net flows, for one unit of Ru. Others run beside it, so its net reaction needn't be the balance.", "net": {"reaction": "RuCl2(CO)3(g) + 2/3 Al(CH3)3(g) → Ru(s) + 2/3 AlCl3(g) + C2H2(g) + 3 CO(g) + 2 H2(g)", "electronic energy, and free energy at 200, 300 and 400 °C with each gas at 1 bar, in eV": {"rev-vdW-DF2": [3.39, -0.18, -0.8, -1.43], "r²SCAN+rVV10": [3.81, 0.24, -0.39, -1.01], "optB88-vdW": [3.31, -0.26, -0.88, -1.5], "RPBE": [3.26, -0.3, -0.93, -1.55]}, "agreement": "The functionals agree on the sign at 300 °C, where they differ by up to 0.54 eV, or 72% of its mean size.", "by_other_methods": {"about": "Enthalpy at 298 K, partly from measurement. The gases and the solid's free atoms are in each method, in Gaussians, with rev-vdW-DF2's vibrations. The atoms condense by their elements' measured enthalpies of sublimation (CRC Handbook, 2000), and a compound forms from its elements in rev-vdW-DF2. It has no spin–orbit coupling, whose lowering of a heavy atom would put deposition further downhill. No rate or simulation uses it. Against the tabulated enthalpies of 12 reductions of gaseous halides and oxides by H₂, the mean absolute error was 0.46 eV (20% of the mean size) in ωB97M-V, 0.55 (23%) in ωB97M(2) and 0.35 (15%) in CCSD(T). So ωB97M-V missed our pass mark (0.5 eV and 15%). On the 26 reactions by which the slabs' methods were checked, the mean absolute error was 0.72 eV (21% of the mean size) in ωB97M-V, 0.85 (25%) in ωB97M(2) and 0.32 (9.4%) in CCSD(T). On the 3 that burn ligands, the mean absolute error was 1.68 eV (2.7% of the mean size) in ωB97M-V, 1.68 (2.7%) in ωB97M(2) and 0.32 (2.1%) in CCSD(T) (on the 1 that gave a value). No scored case had Rh or Ir.", "enthalpy_at_25_°C_eV": {"CCSD(T)": 1.62, "ωB97M-V": 1.48, "ωB97M(2)": 2.14}}}, "doses": [{"dose": "[RuCl2(CO)3]2", "sum": "RuCl2(CO)3(g) + 2/3 Al* → Ru(s) + 2/3 AlCl3(g) + 3 CO(g)", "steps": [{"step": "RuCl2(CO)3(g) → RuCl2(CO)3*", "rev-vdW-DF2": [-4.84, 0.0, 1.3, 2.9, 3.6], "r²SCAN+rVV10": [-5.38, 0.0, 0.2, 2.0, 3.1], "optB88-vdW": [-4.75, 0.0, 0.9, 2.5, 3.5], "RPBE": [-2.7, 0.0, 3.7, 3.7, 3.6]}, {"step": "RuCl2(CO)3* + Al* → RuCl(CO)3* + AlCl*", "times": "2/3", "rev-vdW-DF2": [-0.99, 0.27, 9.9, 10.4, 10.7], "r²SCAN+rVV10": [-1.11, 0.33, 9.2, 9.9, 10.3], "optB88-vdW": [-0.98, 0.27, 10.0, 10.5, 10.8], "RPBE": [-1.23, 0.24, 10.2, 10.7, 11.0], "bonds_at_the_saddle": "Ru–Cl 3.37 Å, Cl–Al 2.69 Å", "log10_prefactor": 12.8}, {"step": "RuCl2(CO)3* → RuCl2(CO)2* + CO*", "times": "1/3", "note": "In DFT further bonds parted beyond its top.", "rev-vdW-DF2": [-0.64, 0.2, 10.5, 10.9, 11.1], "r²SCAN+rVV10": [-0.75, 0.15, 11.0, 11.3, 11.5], "optB88-vdW": [-0.64, 0.2, 10.5, 10.9, 11.1], "RPBE": [-0.65, 0.19, 10.6, 11.0, 11.2], "bonds_at_the_saddle": "Ru–C 3.13 Å", "log10_prefactor": 12.7}, {"step": "RuCl(CO)3* → RuCl(CO)2* + CO*", "times": "2/3", "rev-vdW-DF2": [0.24, 0.58, 7.8, 9.0, 9.8], "r²SCAN+rVV10": [0.27, 0.64, 7.2, 8.5, 9.3], "optB88-vdW": [0.17, 0.5, 8.7, 9.7, 10.4], "RPBE": [-0.11, 0.26, 11.3, 11.8, 12.2], "bonds_at_the_saddle": "Ru–C 3.02 Å", "log10_prefactor": 14.1}, {"step": "RuCl2(CO)2* → RuCl2(CO)* + CO*", "times": "1/3", "rev-vdW-DF2": [0.32, 0.51, 8.2, 9.2, 9.8], "r²SCAN+rVV10": [0.33, 0.54, 7.9, 8.9, 9.6], "optB88-vdW": [0.36, 8.2, 9.1, 9.8], "RPBE": [0.26, 8.1, 9.1, 9.7], "bonds_at_the_saddle": "Ru–C 3.18 Å", "log10_prefactor": 13.7}, {"step": "RuCl(CO)2* → RuCl(CO)* + CO*", "times": "2/3", "rev-vdW-DF2": [-0.45, 0.11, 11.7, 11.9, 12.0], "r²SCAN+rVV10": [-0.48, 0.1, 11.8, 12.0, 12.1], "optB88-vdW": [-0.47, 0.12, 11.6, 11.8, 12.0], "RPBE": [-0.57, 0.14, 11.4, 11.7, 11.9], "bonds_at_the_saddle": "Ru–C 2.48 Å", "log10_prefactor": 12.9}, {"step": "RuCl2(CO)* → RuCl(CO)* + Cl*", "times": "1/3", "rev-vdW-DF2": [-0.78, 0.08, 11.9, 12.1, 12.2], "r²SCAN+rVV10": [-0.83, 0.0, 13.0, 13.0, 13.0], "optB88-vdW": [-0.81, 0.07, 12.1, 12.2, 12.3], "RPBE": [-0.93, 0.08, 11.9, 12.0, 12.2], "bonds_at_the_saddle": "Ru–Cl 2.47 Å", "log10_prefactor": 12.8}, {"step": "RuCl(CO)* → RuCl* + CO*", "rev-vdW-DF2": [0.06, 0.49, 8.0, 8.9, 9.5], "r²SCAN+rVV10": [0.08, 0.46, 8.3, 9.1, 9.7], "optB88-vdW": [0.03, 0.51, 7.7, 8.7, 9.4], "RPBE": [-0.23, 0.53, 7.5, 8.5, 9.2], "bonds_at_the_saddle": "Ru–C 3.75 Å", "log10_prefactor": 13.2}, {"step": "RuCl* → Ru* + Cl*", "rev-vdW-DF2": [-0.14, 0.43, 7.8, 8.6, 9.1], "r²SCAN+rVV10": [-0.18, 0.39, 8.2, 8.9, 9.4], "optB88-vdW": [-0.07, 0.47, 7.3, 8.2, 8.8], "RPBE": [0.21, 0.77, 4.1, 5.5, 6.5], "bonds_at_the_saddle": "Ru–Cl 2.69 Å", "log10_prefactor": 12.3}, {"step": "AlCl* + Cl* → AlCl2*", "times": "2/3", "rev-vdW-DF2": [0.47, 7.2, 8.2, 8.9], "r²SCAN+rVV10": [0.49, 0.53, 7.1, 8.1, 8.8], "optB88-vdW": [0.39, 0.46, 7.9, 8.7, 9.3], "RPBE": [0.34, 0.43, 8.2, 9.0, 9.5], "bonds_at_the_saddle": "Al–Cl 2.49 Å", "log10_prefactor": 12.7}, {"step": "AlCl2* + Cl* → AlCl3*", "times": "2/3", "note": "Its lowest proposed path had no saddle. Any further barrier is the height of a pose on that path over the lowest one.", "rev-vdW-DF2": [0.38, 0.38, 8.9, 9.7, 10.3], "r²SCAN+rVV10": [0.37, 0.37, 9.0, 9.7, 10.1], "optB88-vdW": [0.29, 0.29, 9.8, 10.3, 10.6], "RPBE": [0.29, 0.3, 9.3, 9.9, 10.2], "log10_prefactor": 13.0}, {"step": "AlCl3* → AlCl3(g)", "times": "2/3", "rev-vdW-DF2": [2.33, 2.33, -7.7, -3.6, -0.7], "r²SCAN+rVV10": [2.68, 2.68, -11.5, -6.7, -3.4], "optB88-vdW": [2.3, 2.3, -7.5, -3.4, -0.6], "RPBE": [1.16, 1.16, 4.7, 6.6, 8.0], "log10_prefactor": 16.9}, {"step": "CO* → CO(g)", "times": "3", "rev-vdW-DF2": [2.03, 2.03, -5.3, -1.7, 0.8], "r²SCAN+rVV10": [2.22, 2.22, -7.3, -3.4, -0.6], "optB88-vdW": [1.99, 1.99, -4.8, -1.3, 1.1], "RPBE": [1.65, 1.65, -1.2, 1.7, 3.7], "log10_prefactor": 16.2}, {"step": "Ru* → Ru(s)", "reaction_energy_eV": {"rev-vdW-DF2": -1.34, "r²SCAN+rVV10": -1.37, "optB88-vdW": -1.26, "RPBE": -1.24}}]}, {"dose": "Al(CH3)3", "sum": "2/3 Al(CH3)3(g) → 2/3 Al* + C2H2(g) + 2 H2(g)", "steps": [{"step": "Al(CH3)3(g) → Al(CH3)3*", "times": "2/3", "rev-vdW-DF2": [-1.86, 0.0, 5.0, 4.9, 4.9], "r²SCAN+rVV10": [-2.34, 0.0, 5.0, 4.9, 4.9], "optB88-vdW": [-1.74, 0.0, 5.0, 4.9, 4.9], "RPBE": [-0.36, 0.0, 3.2, 2.6, 2.3]}, {"step": "Al(CH3)3* → Al(CH3)2* + CH3*", "times": "2/3", "note": "Its lowest proposed path had no saddle. Any further barrier is the height of a pose on that path over the lowest one. In DFT further bonds parted beyond its top.", "rev-vdW-DF2": [-0.64, 0.0, 13.0, 13.1, 13.1], "r²SCAN+rVV10": [-0.53, 0.0, 13.0, 13.1, 13.1], "optB88-vdW": [-0.56, 0.0, 13.0, 13.1, 13.1], "RPBE": [-0.73, 0.0, 13.0, 13.1, 13.1], "log10_prefactor": 13.1}, {"step": "Al(CH3)2* → Al(CH3)* + CH3*", "times": "2/3", "note": "Its lowest proposed path had no saddle. Any further barrier is the height of a pose on that path over the lowest one.", "rev-vdW-DF2": [-0.6, 0.0, 13.0, 13.1, 13.1], "r²SCAN+rVV10": [-0.62, 0.0, 13.0, 13.1, 13.1], "optB88-vdW": [-0.5, 0.0, 13.0, 13.1, 13.1], "RPBE": [-0.48, 0.0, 13.0, 13.1, 13.1], "log10_prefactor": 13.1}, {"step": "CH3* → CH2* + H*", "times": "2", "rev-vdW-DF2": [-0.19, 0.44, 9.4, 10.0, 10.5], "r²SCAN+rVV10": [-0.24, 0.43, 9.4, 10.0, 10.5], "optB88-vdW": [-0.13, 0.49, 8.8, 9.6, 10.1], "RPBE": [-0.12, 0.48, 8.9, 9.6, 10.1], "bonds_at_the_saddle": "C–H 1.59 Å", "log10_prefactor": 13.8}, {"step": "CH2* → CH* + H*", "times": "2", "rev-vdW-DF2": [-0.59, 0.07, 12.9, 12.9, 13.0], "r²SCAN+rVV10": [-0.65, 0.06, 13.0, 13.0, 13.0], "optB88-vdW": [-0.57, 0.08, 12.7, 12.8, 12.8], "RPBE": [-0.55, 0.07, 12.8, 12.9, 12.9], "bonds_at_the_saddle": "C–H 1.50 Å", "log10_prefactor": 13.5}, {"step": "2 CH* → C2H2*", "rev-vdW-DF2": [0.42, 1.22, -0.2, 2.1, 3.7], "r²SCAN+rVV10": [0.53, 1.34, -1.6, 1.0, 2.7], "optB88-vdW": [0.45, 1.23, -0.4, 2.0, 3.6], "RPBE": [0.38, 1.17, 0.3, 2.5, 4.1], "bonds_at_the_saddle": "C–C 2.09 Å", "log10_prefactor": 12.8}, {"step": "C2H2* → C2H2(g)", "rev-vdW-DF2": [3.22, 3.22, -17.1, -11.2, -7.1], "r²SCAN+rVV10": [3.5, 3.5, -20.1, -13.7, -9.2], "optB88-vdW": [3.0, 3.0, -14.8, -9.3, -5.5], "RPBE": [2.42, 2.42, -8.7, -4.2, -1.1], "log10_prefactor": 17.1}, {"step": "2 H* → H2*, with no saddle by assumption", "times": "2", "note": "Many starts of H2* fell apart as they relaxed on the learned potential PET-MAD, so the simulation lets it split and rejoin with no saddle, beside any path that has one. DFT didn't test that.", "reaction_energy_eV": {"rev-vdW-DF2": 0.71, "r²SCAN+rVV10": 0.77, "optB88-vdW": 0.67, "RPBE": 0.66}}, {"step": "H2* → H2(g)", "times": "2", "rev-vdW-DF2": [9.1, 9.9, 10.5], "r²SCAN+rVV10": [0.69, 0.69, 7.3, 8.5, 9.3], "optB88-vdW": [0.44, 0.44, 9.9, 10.6, 11.1], "RPBE": [0.28, 0.28, 11.6, 12.0, 12.3], "log10_prefactor": 14.5}, {"step": "Al(CH3)Cl* → AlCl* + CH3*", "times": "2/3", "note": "Its lowest proposed path had no saddle. Any further barrier is the height of a pose on that path over the lowest one.", "rev-vdW-DF2": [-0.34, 0.23, 10.3, 10.8, 11.2], "r²SCAN+rVV10": [-0.38, 0.18, 10.8, 11.2, 11.5], "optB88-vdW": [-0.21, 0.26, 9.9, 10.5, 10.9], "RPBE": [-0.19, 0.27, 9.9, 10.4, 10.8], "log10_prefactor": 12.8}, {"step": "AlCl* → Al* + Cl*", "times": "2/3", "rev-vdW-DF2": [0.09, 0.56, 6.2, 7.3, 8.0], "r²SCAN+rVV10": [0.08, 0.6, 5.9, 7.0, 7.7], "optB88-vdW": [0.19, 0.61, 5.7, 6.8, 7.6], "RPBE": [0.59, 0.96, 1.9, 3.7, 5.0], "bonds_at_the_saddle": "Al–Cl 2.66 Å", "log10_prefactor": 12.2}, {"step": "Al(CH3)* + Cl* → Al(CH3)Cl*", "times": "2/3", "rev-vdW-DF2": [0.44, 0.45, 7.8, 8.6, 9.2], "r²SCAN+rVV10": [0.46, 0.47, 7.6, 8.5, 9.1], "optB88-vdW": [0.36, 0.38, 8.5, 9.2, 9.7], "RPBE": [0.32, 0.36, 8.8, 9.4, 9.9], "bonds_at_the_saddle": "Al–Cl 2.48 Å", "log10_prefactor": 12.6}]}]}, "competing_reactions": {"fastest_steps_of_each_reactant_and_ligand": {"RuCl2(CO)3*": [{"step": "RuCl2(CO)3* → RuCl(CO)3* + Cl*", "note": "In DFT further bonds parted beyond its top.", "rev-vdW-DF2": [-0.9, 0.03, 12.0, 12.1, 12.1], "r²SCAN+rVV10": [-1.03, 0.02, 12.1, 12.1, 12.1], "optB88-vdW": [-0.8, 0.03, 12.0, 12.0, 12.1], "RPBE": [-0.64, 0.01, 12.2, 12.2, 12.2], "bonds_at_the_saddle": "Ru–Cl 3.18 Å", "log10_prefactor": 12.3}, {"step": "RuCl2(CO)3* → RuCl2(CO)2* + CO*", "values": "as above"}, {"step": "RuCl2(CO)3* + Al* → RuCl(CO)3* + AlCl*", "values": "as above"}, {"step": "RuCl2(CO)3* → RuCl2(CO)3(g)", "rev-vdW-DF2": [4.84, 4.84, -33.4, -24.5, -18.3], "r²SCAN+rVV10": [5.38, 5.38, -39.2, -29.3, -22.4], "optB88-vdW": [4.75, 4.75, -32.5, -23.7, -17.6], "RPBE": [2.7, 2.7, -10.6, -5.7, -2.3], "log10_prefactor": 18.0}], "Al(CH3)3*": [{"step": "Al(CH3)3* → Al(CH3)2* + CH3*", "values": "as above"}, {"step": "RuCl2(CO)3* + Al(CH3)3* → RuCl(CO)3* + Al(CH3)3Cl*", "note": "Its top isn't a converged saddle, but is held where a learned potential's was. In DFT further bonds parted beyond its top.", "rev-vdW-DF2": [-1.16, 6.2, 7.3, 8.0], "r²SCAN+rVV10": [-1.22, 0.59, 5.5, 6.7, 7.5], "optB88-vdW": [-1.05, 0.48, 6.7, 7.6, 8.3], "RPBE": [-0.97, 0.6, 5.4, 6.6, 7.4], "log10_prefactor": 11.9}, {"step": "Al(CH3)3* → Al(CH3)3(g)", "rev-vdW-DF2": [1.86, 1.86, -1.2, 2.2, 4.5], "r²SCAN+rVV10": [2.34, 2.34, -6.3, -2.0, 1.0], "optB88-vdW": [1.74, 1.74, 0.1, 3.3, 5.5], "RPBE": [0.36, 0.36, 13.0, 13.1, 13.1], "log10_prefactor": 18.5}], "CO*": [{"step": "CO* → CO(g)", "values": "as above"}, {"step": "CO* → C* + O*", "rev-vdW-DF2": [-0.25, 2.03, -8.7, -5.1, -2.5], "r²SCAN+rVV10": [-0.44, 2.07, -9.1, -5.4, -2.8], "optB88-vdW": [-0.18, 2.13, -9.8, -5.9, -3.2], "RPBE": [0.21, 2.42, -12.9, -8.5, -5.4], "bonds_at_the_saddle": "C–O 1.77 Å", "log10_prefactor": 12.8}], "CH3*": [{"step": "CH3* → CH2* + H*", "values": "as above"}, {"step": "CH3* → CH3(g)", "rev-vdW-DF2": [2.48, 2.48, -9.2, -4.7, -1.6], "r²SCAN+rVV10": [2.46, 2.46, -9.0, -4.5, -1.4], "optB88-vdW": [2.33, 2.33, -7.6, -3.4, -0.5], "RPBE": [1.78, 1.78, -1.7, 1.5, 3.7], "log10_prefactor": 17.1}]}, "the_precursor_alone": {"about": "One dose and purge of the precursor on the clean face at 400 °C, in rev-vdW-DF2's simulation.", "gases_given_off_less_taken_up_per_nm2": {"CO(g)": 67, "RuCl2(CO)3(g)": -22, "Cl2(g)": 18, "[RuCl2(CO)3]2(g)": -0.29, "RuCl3(g)": 0.028}, "left_on_each_nm2": {"Cl*": 7.8}, "doubt": "For its gases to leave at 400 °C, the model's crowding has to weaken their binding: Cl2's by at least 2.9 eV. On a real face they may stay, or react in another way.", "one_of_its_routes": "RuCl2(CO)3(g) → Ru(s) + Cl2(g) + 3 CO(g)", "steps": [{"step": "RuCl2(CO)3(g) → RuCl2(CO)3*", "values": "as above"}, {"step": "RuCl2(CO)3* → RuCl2(CO)2* + CO*", "values": "as above"}, {"step": "RuCl2(CO)2* → RuCl2(CO)* + CO*", "values": "as above"}, {"step": "RuCl2(CO)* → RuCl2* + CO*", "rev-vdW-DF2": [-0.4, 0.15, 11.1, 11.4, 11.7], "r²SCAN+rVV10": [-0.45, 0.12, 11.4, 11.7, 11.9], "optB88-vdW": [-0.48, 0.1, 11.7, 11.9, 12.1], "RPBE": [-0.68, 0.0, 12.7, 12.7, 12.8], "bonds_at_the_saddle": "Ru–C 2.41 Å", "log10_prefactor": 12.7}, {"step": "RuCl2* → RuCl* + Cl*", "rev-vdW-DF2": [-0.32, 0.3, 9.5, 10.0, 10.4], "r²SCAN+rVV10": [-0.29, 0.32, 9.3, 9.9, 10.3], "optB88-vdW": [-0.29, 0.33, 9.2, 9.8, 10.2], "RPBE": [-0.48, 0.38, 8.6, 9.3, 9.8], "bonds_at_the_saddle": "Ru–Cl 3.02 Å", "log10_prefactor": 12.7}, {"step": "RuCl* → Ru* + Cl*", "values": "as above"}, {"step": "CO* → CO(g)", "times": "3", "values": "as above"}, {"step": "2 Cl* → Cl2(g)", "note": "No minimum was found for Cl2*, whose pieces stand for it.", "rev-vdW-DF2": [5.22, 5.22, -38.9, -29.4, -22.7], "r²SCAN+rVV10": [5.78, 5.78, -44.9, -34.3, -26.9], "optB88-vdW": [5.14, 5.14, -38.1, -28.7, -22.1], "RPBE": [4.19, 4.19, -28.0, -20.4, -15.0], "log10_prefactor": 16.5}, {"step": "Ru* → Ru(s)", "values": "as above"}]}, "by_thermodynamics": {"about": "Each reactant's most favourable overall reaction by itself or with the film, whatever its rate, among the calculated solids and this network's gases, by rev-vdW-DF2's free energy at 300 °C.", "[RuCl2(CO)3]2": {"reaction": "[RuCl2(CO)3]2(g) → 2 Ru(s) + 3 C(s) + 3 CO2(g) + 2 Cl2(g)", "electronic energy, and free energy at 200, 300 and 400 °C with each gas at 1 bar, in eV": {"rev-vdW-DF2": [2.17, -0.09, -0.54, -0.97], "r²SCAN+rVV10": [2.83, 0.57, 0.13, -0.3], "optB88-vdW": [2.59, 0.33, -0.11, -0.54], "RPBE": [2.49, 0.23, -0.21, -0.65]}, "agreement": "The functionals disagree on the sign at 300 °C, where they differ by up to 0.67 eV, or 271% of its mean size."}, "Al(CH3)3": {"reaction": "Ru(s) + Al(CH3)3(g) → RuAl(s) + 3/4 C(s) + 9/4 CH4(g)", "electronic energy, and free energy at 200, 300 and 400 °C with each gas at 1 bar, in eV": {"rev-vdW-DF2": [-2.53, -2.86, -2.93, -2.99], "r²SCAN+rVV10": [-2.71, -3.04, -3.11, -3.17], "optB88-vdW": [-2.4, -2.73, -2.8, -2.86], "RPBE": [-2.41, -2.74, -2.81, -2.88]}, "agreement": "The functionals agree on the sign at 300 °C, where they differ by up to 0.31 eV, or 11% of its mean size."}}, "decomposition_in_the_gas": {"method": "Single points in Gaussian bases in our DFT code, on PBE0-D3(BJ) structures, for the single steps that a search with the learned potential OrbMol-v2 found likeliest. Saddles have transition-state theory's rates, and bonds that break without one a ceiling, from rejoining at every collision. The rates are for 10 Pa of the vapour in 100 Pa of N2, and are forward ones alone, so less is lost where the products rejoin. Surfaces, chains and routes of several steps aren't counted, and can be far faster. Against 5 measured rates of silanes' and aluminium alkyls' eliminations at high pressure, the rates were off by a mean factor of 18.1 in ωB97M-V, 19.8 in PBE0-D3(BJ) and 86.0 in r²SCAN-D4. As free-energy barriers, in ωB97M-V, 8 differences between them of over 0.2 eV (0.68 on average) were 29% off, and 100% had the right sign. So ωB97M-V missed our pass mark (tenfold, with differences under 50% off and 85% right in sign). No transition metal's rate was checked, nor the slowing at low pressure. These rates aren't in the simulation.", "[RuCl2(CO)3]2": {"fastest_at_400_°C": "Ru2Cl4(CO)6 → Ru2Cl4(CO)5 + CO", "doubts": ["Some of these results are doubtful; see the notes after them."], "log10 of a ceiling on the calculated channels' forward rate per second at 200, 300 and 400 °C": {"ωB97M-V": [6.9, 6.8, 6.8], "PBE0-D3(BJ)": [6.9, 6.8, 6.4], "r²SCAN-D4": [6.8, 6.8, 6.2], "ωB97M(2)": [6.9, 6.8, 6.8], "CCSD(T)": [6.9, 6.8, 6.8]}, "note": "The rate also counts the bridged molecule's own channels, which fade as it splits, so it can fall with temperature.", "notes_on_the_results": {"doubts": ["The splitting of Ru2Cl4(CO)6 isn't counted as decomposition. In ωB97M-V, under 0.1% of the formula units in 10 Pa are single RuCl2(CO)3 at 100 °C, and 6.03% at 400 °C. The total lacks their reactions with each other, and the oligomers' own channels, but for a neutral ligand's loss."]}}, "Al(CH3)3": {"fastest_at_400_°C": "Al(CH3)3 → Al(CH3)2 + CH3", "log10 of a ceiling on the calculated channels' forward rate per second at 200, 300 and 400 °C": {"ωB97M-V": [-21.6, -14.8, -9.9], "PBE0-D3(BJ)": [-18.9, -12.6, -8.1], "r²SCAN-D4": [-17.6, -11.4, -7.1], "ωB97M(2)": [-21.1, -14.3, -9.6], "CCSD(T)": [-20.3, -13.7, -9.0]}}}}, "simulated_growth": {"about": "Simulated every 25 °C. Growth is the metal's atoms a nm² in the last cycle, and counts from 0.15. It's unlimited, as in chemical vapour deposition, if it's over 30 or if a dose of the precursor by itself still deposits over a quarter as much after 200 to 1,900 s of it, on the shared steps, which lack any traps or routes that this cycle's add. That deposit may then still be changing, by tenfold or more. What one reactant deposits otherwise is named at about that share, and etching is a net loss of the metal. Such rates assume an endless supply of gas. Self-limited growth needn't be saturated, since the cycle may clear the residues that stop a reactant by itself. A window is where growth is self-limited, the metal's share of the deposit is within 9 at.% of the film's, the precursor doesn't go on depositing with its residues, and no foreign solid is named. One is named only if it's favoured at the end of every dose (in unlimited growth, of the precursor's), among the elements and the incomplete set of compounds, nearly all binary, that were calculated. The face also has to hold over one atom a nm² of each of its foreign elements, even if only in whole ligands, so a solid may be favoured within a window too. Of several, the one that gains most for each of its atoms is named, though another may be more stable. Where the cycles swing, and no solid passes that test in all of them, one that passes it in over half of them is named. All four functionals put every checked deposition from a halide, a carbonyl or RuO4 too far uphill, by about half of its enthalpy's mean size, so a lack of growth, or etching, may be false even where they agree.", "doubt": "The precursor's carbon has no sink in the model's main runs, so any that stays shuts the face, and limits the growth by assumption. A lack of deposition by the precursor alone, or a window's upper end, is therefore no sign that it's stable. In the other limit, if its carbon can also become graphite with no barrier, which may be too easy, the precursor alone first goes on depositing at 300 °C in rev-vdW-DF2. Only bare C atoms and chains become graphite, so any other fragments can jam the face, and delay that by over 100 K. RuCl3 (which is assumed to be as volatile as RuI3) leaves as fast as its vapour pressure in the model allows at 425 to 475 °C in rev-vdW-DF2; 375 to 550 °C in r²SCAN+rVV10; 425 to 525 °C in optB88-vdW. That rate is an upper bound, and the pressure can be several powers of ten off, so any etching, onset or end of growth there is unsure. At 250 to 325 °C in rev-vdW-DF2; 275 to 375 °C in r²SCAN+rVV10; 200 to 325 °C in optB88-vdW; 250 to 375 °C in RPBE growth counts as unlimited only because it's over 30 atoms a nm². It may be saturated, since one layer of Al can reduce about 70 of a monohalide. At 200 °C in r²SCAN+rVV10; 125 °C in RPBE the cycles don't settle, but swing, and their mean is given. Such swings need the model's uniform layer, and may not be real.", "rev-vdW-DF2": {"°C": [100, 150, 200, 250, 300, 350, 400], "Ru in a cycle": [0, 0.082, 2.5, 35, 38, 40, 52], "Al in a cycle": [0, 0, 0, 0, 0, 0, 1.6], "Ru from the precursor alone, with no sink for its carbon": [0, 0, 0, 0.019, 0.3, 2.7, 18], "Ru from the precursor alone, if its residues can form solids, and its carbon graphite, with no barrier": [0, 0, 0, 0.019, 0.3, 2.7, 18], "atoms from Al(CH3)3 alone, in one dose after a long exposure of the clean face": [0, 0, 0, 0.017, 0.25, 2.4, 16], "still_changing_in_the_last_cycle": "150 °C", "C left in broken ligands by its first dose": [0, 0, 0, 0, 0, 0, 0], "at_150_°C_where_the_cycles_give_no_growth": {"left_on_each_nm2": {"CH*": 15, "Al*": 13, "AlCl*": 8.1, "CCO*": 0.26}, "most_limiting_step": "C2H2* → C2H2(g), in the dose and purge of [RuCl2(CO)3]2. Its barrier on the bare face is 3.22 eV. Made ten times faster both ways, it raises the growth a few cycles later from 0.077 to 0.16, the most of 2 tried that pile up no residue. Over the last 20 of 200 more cycles the mean growth is 0.17 with that haste, and 0.041 without."}}, "r²SCAN+rVV10": {"outcomes": {"50 to 175 °C": "no growth of Ru, with solid C favoured", "200 to 250 °C": "self-limited growth, with solid C favoured", "275 to 400 °C": "unlimited growth, with solid C favoured", "425 °C": "unlimited growth, with solid C favoured; the co-reactant by itself, from the clean face, goes on depositing its own metal", "450 to 650 °C": "unlimited growth, off the film's composition, with solid C favoured; the co-reactant by itself, from the clean face, goes on depositing its own metal"}, "°C": [100, 150, 200, 250, 300, 350, 400], "Ru in a cycle": [0, 0, 0.17, 8.8, 39, 40, 47], "Ru from the precursor alone, with no sink for its carbon": [0, 0, 0, 0, 0.011, 0.17, 1.4], "Ru from the precursor alone, if its residues can form solids, and its carbon graphite, with no barrier": [0, 0, 0, 0, 0.011, 0.17, 1.4], "atoms from Al(CH3)3 alone, in one dose after a long exposure of the clean face": [0, 0, 0, 0, 0.071, 0.71, 5.5], "where_the_layer_swings_from_cycle_to_cycle_so_that_the_last_ones'_mean_is_given": "200 °C", "C left in broken ligands by its first dose": [0, 0, 0, 0, 0, 0, 0], "at_175_°C_where_the_cycles_give_no_growth": {"left_on_each_nm2": {"CH*": 15, "Al*": 14, "AlCl*": 4.7, "Al(CH3)*": 3.6}, "most_limiting_step": "The face is still slowly filling with Cl, of which the doses remove less than they bring."}}, "optB88-vdW": {"outcomes": {"50 to 100 °C": "no growth of Ru, with solid C favoured", "125 to 175 °C": "self-limited growth, with solid C favoured", "200 to 375 °C": "unlimited growth, with solid C favoured", "400 °C": "unlimited growth, with solid C favoured; the co-reactant by itself, from the clean face, goes on depositing its own metal", "425 to 650 °C": "unlimited growth, off the film's composition, with solid C favoured; the co-reactant by itself, from the clean face, goes on depositing its own metal"}, "°C": [100, 150, 200, 250, 300, 350, 400], "Ru in a cycle": [0.0064, 1.4, 33, 36, 38, 40, 45], "Ru from the precursor alone, with no sink for its carbon": [0, 0, 0, 0.0072, 0.14, 1.5, 12], "Ru from the precursor alone, if its residues can form solids, and its carbon graphite, with no barrier": [0, 0, 0, 0.0072, 0.14, 1.5, 12], "atoms from Al(CH3)3 alone, in one dose after a long exposure of the clean face": [0, 0, 0, 0.023, 0.29, 2.3, 13], "C left in broken ligands by its first dose": [0, 0, 0, 0, 0, 0, 0], "at_100_°C_where_the_cycles_give_no_growth": {"left_on_each_nm2": {"CH*": 15, "Al(CH3)*": 7.4, "Al*": 4.3, "AlCl*": 0.77}, "most_limiting_step": "The face is still slowly filling with Cl, of which the doses remove less than they bring."}}, "RPBE": {"outcomes": {"50 to 75 °C": "no growth of Ru, with solid C favoured", "100 to 225 °C": "self-limited growth, with solid C favoured", "250 to 525 °C": "unlimited growth, with solid C favoured", "550 to 600 °C": "unlimited growth, off the film's composition, with solid C favoured; the co-reactant by itself, from the clean face, goes on depositing its own metal", "625 to 650 °C": "unlimited growth, off the film's composition, with solid C favoured"}, "°C": [100, 150, 200, 250, 300, 350, 400], "Ru in a cycle": [0.53, 9.3, 16, 31, 32, 34, 35], "Ru from the precursor alone, with no sink for its carbon": [0, 0, 0, 0, 0.038, 0.3, 1.9], "Ru from the precursor alone, if its residues can form solids, and its carbon graphite, with no barrier": [0, 0, 0, 0, 0.038, 0.3, 1.9], "atoms from Al(CH3)3 alone, in one dose after a long exposure of the clean face": [0, 0, 0, 0, 0.01, 0.077, 0.43], "where_the_layer_swings_from_cycle_to_cycle_so_that_the_last_ones'_mean_is_given": "125 °C", "C left in broken ligands by its first dose": [0, 0, 0, 0, 0, 0, 0], "at_75_°C_where_the_cycles_give_no_growth": {"left_on_each_nm2": {"CH*": 13, "AlCl*": 4.3, "Al(CH3)*": 3.2, "CHC*": 0.23}, "most_limiting_step": "The face is still slowly filling with Cl, of which the doses remove less than they bring."}}, "rev-vdW-DF2, if every adsorbate crowds every other": {"50 to 75 °C": "no growth of Ru", "100 °C": "no growth of Ru, with solid C favoured", "125 to 275 °C": "no growth of Ru", "300 to 425 °C": "unlimited growth", "450 to 550 °C": "unlimited growth, with solid C favoured", "575 to 650 °C": "unlimited growth"}, "rev-vdW-DF2, if a metal atom can join or leave the film with one halogen, as at a kink": {"50 to 150 °C": "no growth of Ru, with solid C favoured", "175 to 225 °C": "self-limited growth, with solid C favoured", "250 to 375 °C": "unlimited growth, with solid C favoured", "400 °C": "unlimited growth, with solid C favoured; the co-reactant by itself, from the clean face, goes on depositing its own metal", "425 to 650 °C": "unlimited growth, off the film's composition, with solid C favoured; the co-reactant by itself, from the clean face, goes on depositing its own metal"}}, "one_simulated_cycle": {"about": "Cycle 21 of rev-vdW-DF2's simulation at 200 °C, on each nm². Only the largest amounts are given.", "doses": [{"dose": "[RuCl2(CO)3]2", "gases_given_off_less_taken_up": {"CO(g)": 6.5, "RuCl2(CO)3(g)": -2.3, "AlCl3(g)": 1.5, "H2(g)": 1.0, "C2H2(g)": 0.5, "[RuCl2(CO)3]2(g)": -0.087}, "left_after_its_purge": {"CH*": 12, "Al*": 11, "AlCl*": 7.9, "CHC*": 0.94, "CCO*": 0.89, "H*": 0.053}}, {"dose": "Al(CH3)3", "gases_given_off_less_taken_up": {"H2(g)": 3.9, "C2H2(g)": 1.9, "Al(CH3)3(g)": -1.6, "CO(g)": 0.82, "AlCl3(g)": 0.14, "Al(CH3)Cl2(g)": 0.022}, "left_after_its_purge": {"CH*": 14, "Al*": 13, "AlCl*": 7.4, "CHC*": 0.72, "Al(CH3)*": 0.47, "H*": 0.067}}]}, "simulated_window_up_to_400_°C": {"rev-vdW-DF2": "none", "r²SCAN+rVV10": "none", "optB88-vdW": "none", "RPBE": "none", "agreement": "No functional has one.", "rev-vdW-DF2, if every adsorbate crowds every other": "none", "rev-vdW-DF2, if a metal atom can join or leave the film with one halogen, as at a kink": "none", "self-limited growth, without the window's other conditions": {"rev-vdW-DF2": "175 to 225 °C", "r²SCAN+rVV10": "200 to 250 °C", "optB88-vdW": "125 to 175 °C", "RPBE": "100 to 225 °C"}}}